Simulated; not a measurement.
{"title": "GeCl₂(g) → GeCl₂*, at the two atoms of one dimer (bare Ge and bare Ge) on Ge(001)-2×1", "sort": "addition to dangling bonds", "process": "epitaxy on Ge from the vapour, or its doping, pretreatment or contamination", "equation": "GeCl₂(g) → GeCl₂*", "surface": "Ge(001)-2×1: rows of dimers, eight to a cell. It is clean. The site is the two atoms of one dimer (Ge and Ge), which are bare. In the equation, * marks a group on the surface.", "molecules": ["dichlorogermylene"], "series": [{"series": "addition to dangling bonds, as the reaction changes (crystal: Ge; face: (001)-2×1; cover of the other sites: none; at the two atoms of one dimer (bare Ge and bare Ge))", "what_changes": "the reaction", "here": "GeCl₂(g) → GeCl₂*"}, {"series": "addition to dangling bonds, as the crystal changes (reaction: GeCl₂(g) → GeCl₂*; face: (001)-2×1; cover of the other sites: none; site: the two atoms of one dimer)", "what_changes": "the crystal", "here": "Ge, at the two atoms of one dimer (bare Ge and bare Ge)"}, {"series": "addition to dangling bonds, as the cover of the other sites changes (reaction: GeCl₂(g) → GeCl₂*; crystal: Ge; face: (001)-2×1; at the two atoms of one dimer (bare Ge and bare Ge))", "what_changes": "the cover of the other sites", "here": "none"}, {"series": "addition to dangling bonds, as the site changes (reaction: GeCl₂(g) → GeCl₂*; crystal: Ge; face: (001)-2×1; cover of the other sites: none)", "what_changes": "the site", "here": "at the two atoms of one dimer (bare Ge and bare Ge)"}], "method": {"slab": "The slab has 7 atomic layers, and was built at the bulk's r²SCAN+rVV10 lattice constants. Its lowest two layers are held, as is the underside's ending of H. The top's reconstruction and cover were chosen, and weren't tested against others. For this record DFT relaxed all but the 64 held atoms of the slab's 144 (Ge₁₁₂H₃₂), in a periodic cell of 16.00 by 16.00 Å at 90° (2.56 nm²) that is 27.5 Å high.", "dft": "Plane-wave PAW DFT in our DFT code, with a cutoff of 510 eV (around which the plane waves fade out), the single k-point (0.25, 0.25), Gaussian smearing of 0.02 eV and a dipole correction. Each gas is one molecule in a box, at the same cutoff. Structures were converged on r²SCAN+rVV10's own forces, to 0.03 eV/Å unless a doubt says otherwise, by our optimiser, in which a learned potential only chooses the next point. Each energy is then a single point with a search for lower electronic states, magnetic ones included. The values in HSE06-D3(BJ), rev-vdW-DF2 and RPBE are such single points on r²SCAN+rVV10's structures, and not those methods' own minima or saddles. RPBE has no dispersion term, so can put a state that dispersion binds, as it does a large adsorbed molecule, far too high.", "search": "Paths were searched with the potential PET-MAD (PET-MAD-S 1.6, learned from r²SCAN without spin), with D3(BJ) added. From 1 choice of reacting atoms it relaxed 97 poses with the bonds half made, tried to climb from 3 of them to saddles, and drove the bonds from 10 other starts, and found 13 paths, repeats included. One of the lowest paths was then tried in DFT. A lower path, or another reaction altogether, may exist. Any barrier between the gas and the path's start wasn't searched for in DFT.", "zero_point_terms": "They are harmonic, from the vibrations of 9 atoms at and around the reacting bonds, with all the others held. Each is for r²SCAN+rVV10's own states, and needn't suit a method whose value is between others."}, "known_errors": ["This sort of step missed our check against measurements. Against the measured activation energy of acetylene's sticking on Si(001), with zero-point terms added and the lowest of our mechanisms, r²SCAN+rVV10 was 0.50 eV too low (311% of its size). On the same structures the error was 0.48 eV (302%) in HSE06-D3(BJ), 0.41 eV (255%) in rev-vdW-DF2, 0.01 eV (6%) in RPBE. An apparent activation energy of sticking is only a rough measure of the saddle's energy from the gas.", "In 94 random steps of this kind, a second search with two to four times the tries found a path more than 0.1 eV lower, or one with no barrier, in 6, where barriers averaged 1.0 eV. Six slower ones hadn't ended, and neither search can find a mechanism that wasn't among its routes.", "On our structures, mostly of non-metals, VASP's single points repeated 133 of r²SCAN+rVV10's barriers to 0.008 eV on average (1% of their mean size), and 159 reaction energies to 0.012 eV (1%). A finer k-mesh moved such values by under 0.01 eV on average (under 1%), and by 0.17 eV at most.", "Energies are electronic ones, extrapolated to no smearing, with no zero-point, thermal or entropy terms and no spin–orbit coupling. They hold for this slab and coverage, and the slab's size wasn't varied for this case."], "reacting_bonds": {"site_and_mechanism": "the Ge atom bridges the two sites", "bonds_to_form": ["Ge145–Ge11", "Ge145–Ge12"]}, "outcome": "No barrier was found along this path. DFT followed it downhill to the reacted state. It starts 0.18 eV below the reactants apart, with the gas's nearest atom 4.2 Å from one of the surface's. The gas can also stay whole, as the adsorbed complex, and the barrier from that is unknown.", "values": [{"quantity": "barrier from the path's start to its end", "definition": "No saddle was found, in r²SCAN+rVV10. The other methods didn't test that.", "eV": {"r²SCAN+rVV10": 0.0}}, {"quantity": "adsorption energy, with a bond of the step's already formed", "definition": "The energy of the adsorbed complex less that of the reactants apart. In that state Ge11–Ge145 formed already, so the step has begun. Only places near the reacting sites were searched.", "eV": {"r²SCAN+rVV10": -0.98, "HSE06-D3(BJ)": -1.07, "rev-vdW-DF2": -0.8, "RPBE": -0.02}, "agreement": "The slab's 3 methods with dispersion agree on the sign, and span 0.27 eV, or 28% of r²SCAN+rVV10's value.", "zero_point_term_to_add_eV": {"r²SCAN+rVV10": 0.02}}, {"quantity": "reaction energy", "definition": "The energy of the path's end less that of the reactants apart. It's negative where the step releases energy. The product is the minimum in which this path ends, and may not be the lowest.", "eV": {"r²SCAN+rVV10": -1.4, "HSE06-D3(BJ)": -1.44, "rev-vdW-DF2": -0.95, "RPBE": -0.41}, "agreement": "The slab's 3 methods with dispersion agree on the sign, and span 0.49 eV, or 35% of r²SCAN+rVV10's value. RPBE, without dispersion, has the same sign as r²SCAN+rVV10.", "zero_point_term_to_add_eV": {"r²SCAN+rVV10": 0.04}}], "states": {"about": "All of these are r²SCAN+rVV10's, unless a key names another method. An atom's number is its place in the cell, and a bonded neighbour is any atom within about 1.3 times the sum of the covalent radii, which at a saddle can be a mere contact. Energies count from the surface before the step, with any arriving gas far away. Bader's charges are left out where their basins were doubtful, and on a slab with covalent bonds between like atoms, where their signs can mislead. Löwdin's are on another scale, and are too positive by the electrons that their orbitals miss, as their mean shows. A slab's gap and edges are those of the whole thin slab at its k-points, surface states and underside included, so they aren't the material's own. Those points omit Γ, so they can overstate even the slab's gap, and serve only to compare states. Where a molecule has no bound empty level, its LUMO is a state of its box. The dipole is the whole cell's, and is positive where its positive end is on top.", "in_order": [{"state": "the surface before the step", "is": "a minimum", "bonded_neighbours_Å": {"Ge11": "Ge27 2.44, Ge23 2.44, Ge12 2.53", "Ge12": "Ge24 2.53, Ge28 2.53, Ge11 2.53"}, "loewdin_charges_e": {"Ge11": 0.2, "Ge12": -0.09, "mean of all atoms": 0.03}, "gap_eV": {"r²SCAN+rVV10": 0.72, "HSE06-D3(BJ)": 1.07}, "band_edges_from_the_vacuum_eV": {"r²SCAN+rVV10": {"highest_filled": -5.14, "lowest_empty": -4.41}, "HSE06-D3(BJ)": {"highest_filled": -5.23, "lowest_empty": -4.15}}, "dipole_e_Å": -0.1}, {"state": "the arriving gas", "is": "a molecule of GeCl₂", "bonded_neighbours_Å": {"Ge145": "Cl146 2.18, Cl147 2.18"}, "loewdin_charges_e": {"Ge145": 0.61, "mean of all atoms": 0.05}, "homo_lumo_gap_eV": {"r²SCAN+rVV10": 3.62, "HSE06-D3(BJ)": 4.37}}, {"state": "the adsorbed complex", "is": "a minimum off the path, the lowest that was found with the gas whole, which may lie at another site", "energy_eV": -0.98, "lengths_Å": {"Ge145–Ge11": 2.52, "Ge145–Ge23": 3.71}, "bonded_neighbours_Å": {"Ge11": "Ge27 2.48, Ge23 2.48, Ge145 2.52, Ge12 2.57", "Ge23": "Ge39 2.48, Ge38 2.48, Ge11 2.48, Ge7 2.51", "Ge145": "Cl147 2.18, Cl146 2.18, Ge11 2.52"}, "loewdin_charges_e": {"Ge11": 0.03, "Ge23": 0.03, "Ge145": 0.6, "mean of all atoms": 0.03}, "gap_eV": {"r²SCAN+rVV10": 0.67, "HSE06-D3(BJ)": 0.95}, "dipole_e_Å": -0.14}, {"state": "the path's start", "is": "no minimum, but the point from which DFT's free relaxation began, as the potential's search placed it", "energy_eV": -0.18, "lengths_Å": {"Ge145–Ge11": 4.46, "Ge145–Ge12": 4.15}}, {"state": "the path's end", "is": "a minimum", "energy_eV": -1.4, "lengths_Å": {"Ge145–Ge11": 2.46, "Ge145–Ge12": 2.44}, "bonded_neighbours_Å": {"Ge11": "Ge23 2.46, Ge27 2.46, Ge145 2.46, Ge12 2.59", "Ge12": "Ge145 2.44, Ge24 2.44, Ge28 2.44, Ge11 2.59", "Ge145": "Cl146 2.18, Cl147 2.18, Ge12 2.44, Ge11 2.46"}, "loewdin_charges_e": {"Ge11": -0.02, "Ge12": -0.04, "Ge145": 0.58, "mean of all atoms": 0.03}, "gap_eV": {"r²SCAN+rVV10": 0.78, "HSE06-D3(BJ)": 1.13}, "dipole_e_Å": -0.5}]}, "structures": {"about": "Positions in Å of the reacting groups and the atoms that hold them, with the vacuum along +z. The slab is periodic in its plane, so two bonded atoms may be printed a cell apart. The minima and saddles are r²SCAN+rVV10's.", "the path's start": "Ge11 8.96 8.00 14.93; Ge12 11.35 8.01 15.76; Ge23 8.08 5.87 14.13; Ge24 11.91 6.14 14.15; Ge27 8.08 10.13 14.13; Ge28 11.91 9.88 14.15; Ge145 9.32 8.08 19.38; Cl146 10.55 7.37 21.04; Cl147 8.92 10.12 20.06", "the path's end": "Ge11 8.66 8.00 15.14; Ge12 11.24 7.99 15.24; Ge23 8.08 5.84 14.12; Ge24 11.92 5.97 14.06; Ge27 8.08 10.16 14.12; Ge28 11.93 10.02 14.07; Ge145 9.89 8.01 17.28; Cl146 10.02 6.28 18.59; Cl147 10.03 9.81 18.49"}, "run_times": ["relaxations with the learned potential PET-MAD and D3(BJ) (144 atoms): 27 s on 8 vCPUs (AMD EPYC).", "r²SCAN+rVV10 relaxation in our DFT code, with the learned potential PET-MAD choosing the steps, 5 runs (144 to 147 atoms): 70 to 681 s each on 16 vCPUs (AMD EPYC, Intel Xeon).", "r²SCAN+rVV10 single point in our DFT code, with a search for lower electronic states, 7 runs (144 to 147 atoms): 153 to 950 s each on 16 vCPUs (AMD EPYC, Intel Xeon, Intel Xeon 6975P-C).", "search for the step's paths with the learned potential PET-MAD and D3(BJ) (147 atoms): 2,195 s on 16 vCPUs (AMD EPYC).", "r²SCAN+rVV10 relaxation of a molecule in our DFT code, with the learned potential PET-MAD choosing the steps (3 atoms): 22 s on 8 vCPUs (Intel Xeon).", "r²SCAN+rVV10 single point of a molecule in our DFT code, with a search for lower electronic states (3 atoms): 21 s on 8 vCPUs (AMD EPYC).", "r²SCAN+rVV10 search for saddles and their ends in our DFT code, with the learned potential PET-MAD choosing the steps (147 atoms): 652 s on 16 vCPUs (Intel Xeon).", "rev-vdW-DF2 single point of a molecule in our DFT code, with a search for lower electronic states (3 atoms): 19 s on 8 vCPUs (AMD EPYC).", "RPBE single point of a molecule in our DFT code, with a search for lower electronic states (3 atoms): 12 s on 8 vCPUs (AMD EPYC).", "HSE06-D3(BJ) single point of a molecule in our DFT code, with a search for lower electronic states (3 atoms): 21 s on 8 vCPUs (AMD EPYC).", "rev-vdW-DF2 single point in our DFT code, with a search for lower electronic states (144 atoms): 159 s on 16 vCPUs (AMD EPYC).", "RPBE single point in our DFT code, with a search for lower electronic states (144 atoms): 130 s on 16 vCPUs (AMD EPYC).", "HSE06-D3(BJ) single point in our DFT code, with a search for lower electronic states (144 atoms): 44 s on one H200.", "rev-vdW-DF2 single points on 2 structures in our DFT code, with a search for lower electronic states (147 atoms): 469 s on 16 vCPUs (Intel Xeon).", "RPBE single points on 2 structures in our DFT code, with a search for lower electronic states (147 atoms): 928 s on 16 vCPUs (Intel Xeon).", "a run of our DFT code that needed more memory (147 atoms): 734 s on 16 vCPUs (Intel Xeon 6975P-C).", "HSE06-D3(BJ) single points on 2 structures in our DFT code, with a search for lower electronic states (147 atoms): 3,645 s on 32 vCPUs (AMD EPYC 9755).", "r²SCAN+rVV10 force constants by finite differences in our DFT code, 3 runs (144 to 147 atoms): 1,263 to 3,232 s each on 16 vCPUs (AMD EPYC, Intel Xeon).", "r²SCAN+rVV10 force constants by finite differences in our DFT code (3 atoms): 50 s on 8 vCPUs (AMD EPYC)."]}